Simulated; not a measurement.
{"formula": "YPdF5", "space_group": "P-1", "property": "refractive index and optical absorption", "method": {"name": "r²SCAN by independent particles, moved to HSE06's gap, without excitons, local fields, phonons or spin–orbit coupling", "program": "dft", "known_error": "In our tests on 54 crystals with direct gaps over 1.2 eV, it missed the refractive index measured below the gap by 3% on average, while Abbe numbers were about a quarter too high, and absorption near the edge was often only half the measured."}, "notes": ["If this gap lies between the filled and the empty d levels of Pd, excitations within that shell can absorb light far below it.", "The onsets share the error of HSE06's gap. We have no test on such crystals, and in our tests on nine compounds of Pd, Pt or Ir without moments, none an oxide, fluoride or chloride, HSE06 missed the measured gap by 0.3 eV on average, either way.", "Coordinates of k are in the reciprocal axes of the conventional cell.", "The remaining notes are on the crystal's structure and ground state.", "In our tests on compounds of Rh, Ir, Pd, Pt or Au with oxygen or a halogen, the gap in r²SCAN was typically 30 to 50% narrower than HSE06's, which may itself be too wide."], "caution": "Some of these results are doubtful; see the notes after them.", "values": {"refractive_index_at_long_wavelengths": 1.54, "electronic_permittivity": 2.36, "refractive_index_at_589_nm": 1.55, "refractive_index_at_589_nm_by_polarisation": {"at 47° from a": 1.49, "at 28° from b": 1.58, "at 18° from c": 1.59}, "birefringence_at_long_wavelengths": 0.096, "birefringence_at_589_nm": 0.103, "abbe_number": 47, "onset_of_direct_absorption_at_1_per_μm_eV": 3.89, "onset_above_band_gap_eV": 0.11, "onset_of_direct_absorption_at_10_per_μm_eV": 7.26, "direct_absorption_at_589_nm_per_μm": 0, "efficiency_of_an_ideal_solar_cell_0.5_μm_thick_by_direct_absorption_percent": 0.1}, "structure": {"cell": {"a": 4.328, "b": 5.084, "c": 5.772, "alpha": 91.44, "beta": 99.17, "gamma": 112.69}, "sites": [["Y", "1a", 0, 0, 0], ["Pd", "1g", 0, 0.5, 0.5], ["F", "1d", 0.5, 0, 0], ["F", "2i", 0.1348, 0.3835, 0.8108], ["F", "2i", 0.1769, 0.2512, 0.3439]], "relaxed_in": "r²SCAN", "starting_structure": "a calculated one from the Alexandria database"}, "ground_state": {"method": "r²SCAN", "program": "dft", "energy_above_hull_meV_per_atom": 117, "magnetic_order": "none"}, "notes_on_the_results": {"notes": ["Every transition is moved up by 1.93 eV, which makes the least direct gap 3.85 eV, as in HSE06. The band gap in HSE06 is 3.77 eV, and without phonons nothing is absorbed between the two.", "The transition across r²SCAN's least direct gap, at a point near k = (0.13, 0.03, 0), is forbidden or nearly so: its Kane energy 2|p|²/m is under 0.01 eV. No transition at that point up to 3.0 eV higher has a mean Kane energy of 1 eV.", "Some polarisation reaches 1 per μm at 3.85 eV, and at 4.05 eV all of them do, a spread of 0.20 eV.", "Up to 11 eV, the mean ε₂, smoothed, has peaks of 0.26 at 4.1 eV, 1.3 at 7.5 eV and 4.5 at 8.5 eV.", "The shift exceeds the gap that it corrects, so the strength of the absorption near the edge is uncertain.", "Spin–orbit coupling, which is left out, narrows the band gap by 0.06 eV, and may move the onsets by as much."]}, "run_times": {"this_property": ["HSE06 single point with band energies (7 atoms, 90 k-points, bands at 8 k-points): 72 s on 16 vCPUs (AMD EPYC).", "r²SCAN single point with independent-particle optics, 2 runs (7 atoms, 168 k-points): 14 s (1 k-point for the optics, 22 empty bands) and 5.9 min (35 empty bands) on 4 vCPUs (AMD EPYC).", "Together these used 44 vCPU-minutes."]}}